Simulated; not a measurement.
{"formula": "Hf6AlP2", "space_group": "P-62m", "property": "electric field gradients and quadrupole couplings", "method": {"name": "r²SCAN", "program": "dft", "known_error": "In our tests on 74 crystals, 83 quadrupole couplings of various elements lay typically 10% from the measured ones, and within 25% four times in five, though small ones can be far off."}, "notes": ["The gradients are for atoms at rest. Vzz is the tensor's principal value of largest size. A coupling is the size of eQVzz/h, for the isotope's tabulated quadrupole moment Q (Stone, IAEA, INDC(NDS)-0833, 2021). A site's number counts its element's sites in the structure's order.", "Spin–orbit coupling is left out, which can move the gradients at and beside Hf. In our tests it moved some heavy elements' by next to nothing, and Bi's in Bi₂Se₃ by over half."], "caution": "Some of these results are doubtful; see the notes after them.", "structure": {"cell": {"a": 7.138, "c": 3.804}, "sites": [["Hf", "3f", 0.412, 0, 0], ["Hf", "3g", 0.7427, 0, 0.5], ["Al", "1a", 0, 0, 0], ["P", "2d", "1/3", "2/3", 0.5]], "relaxed_in": "r²SCAN", "starting_structure": "a calculated one from the Alexandria database"}, "values": {"sites": {"Hf1": {"Vzz_1e21_V_per_m2": -24.7, "asymmetry": 0.12, "isotope": "177Hf", "quadrupole_coupling_size_MHz": 2009, "highest_NQR_line_MHz": 430}, "Hf2": {"Vzz_1e21_V_per_m2": -4.23, "asymmetry": 0.08, "isotope": "177Hf", "quadrupole_coupling_size_MHz": 344, "highest_NQR_line_MHz": 73.7}, "Al": {"Vzz_1e21_V_per_m2": -2.04, "asymmetry": 0.0, "Vzz_axis": "along c", "isotope": "27Al", "quadrupole_coupling_size_MHz": 7.25, "highest_NQR_line_MHz": 2.17}, "P": {"Vzz_1e21_V_per_m2": 1.32, "asymmetry": 0.0}}}, "ground_state": {"method": "r²SCAN", "program": "dft", "energy_above_hull_meV_per_atom": 84, "magnetic_order": "none"}, "notes_on_the_results": {"notes": ["By Löwdin's projections, Al's p orbital along the axis of Vzz holds 0.84 electrons, and the two across it 0.88 each on average. These counts move charge from anions to cations, so they compare only between sites with like neighbours, and to about 0.03 electron. In our tests an imbalance of under 0.2 electron followed the gradient poorly.", "At Hf1, Hf2 and P, a coarser mesh of k-points may change the gradient by up to a quarter, or by 0.04 × 10²¹ V/m² where it is small."]}, "run_times": {"this_property": ["r²SCAN single point with electric field gradients (9 atoms, 3,168 k-points): 39 s on 16 vCPUs (Intel Xeon).", "r²SCAN single point with electric field gradients (9 atoms, 1,377 k-points): 78 s on 4 vCPUs (Intel Xeon).", "r²SCAN single point (9 atoms, 637 k-points): 64 s on 4 vCPUs (Intel Xeon).", "Together these used 20 vCPU-minutes."]}}